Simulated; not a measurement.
{"formula": "ZnGeAsP", "space_group": "R3m", "property": "relaxed structure and formation energy", "method": {"name": "r²SCAN", "program": "dft", "known_error": "On compounds other than oxides and halides in our tests, it missed measured formation enthalpies by 0.06 eV per atom and volumes by 1.6% on average. Its competing phases and elements may have used one too. Put on one zero, their energies agreed within 0.13 meV per atom in nine of ten, but about one magnetic run in fifty ended in another state."}, "notes": ["A learned potential took the relaxation's first steps, and DFT finished it. No distortion of lower symmetry was looked for, except any that an order of spins or orbitals brings, so the crystal may be unstable against one.", "The hull is built from a list of measured and predicted phases of these elements, in the same method. Most of those were relaxed by a learned potential and then loosely by DFT, which in a few left the potential's cell as it was.", "The formation energy is relative to hcp Zn, diamond Ge, black As (not its usual form) and black P (measured enthalpies usually start from red P or else from white P, which lies higher)."], "caution": "Some of these results are doubtful; see the notes after them.", "structure": {"cell": {"a": 3.927, "c": 19.224}, "sites": [["Zn", "3a", 0, 0, 0], ["Ge", "3a", 0, 0, 0.4774], ["As", "3a", 0, 0, 0.8661], ["P", "3a", 0, 0, 0.3593]], "relaxed_in": "r²SCAN", "before_relaxation": {"source": "a calculated one from the Alexandria database", "space_group": "R3m", "cell": {"a": 3.974, "c": 19.426}, "sites": [["Zn", "3a", 0, 0, 0], ["Ge", "3a", 0, 0, 0.4768], ["As", "3a", 0, 0, 0.8658], ["P", "3a", 0, 0, 0.3585]]}}, "values": {"formation_energy_eV_per_atom": -0.212, "energy_above_hull_meV_per_atom": 48, "cohesive_energy_eV_per_atom": 3.11, "band_gap_eV": 0.0, "states_at_fermi_level_per_eV_per_atom": 0.03, "unenhanced_sommerfeld_coefficient_mJ_per_K2_per_mol_of_atoms": 0.08, "density_g_per_cm3": 4.73, "volume_Å3_per_atom": 21.39, "magnetic_order": "none", "dimensions_of_bonding": 3, "is_polar": true, "nearest_neighbours_Å": {"Ge–P": 2.27, "Zn–P": 2.32, "Ge–As": 2.5}, "neighbours": {"Zn": "3 P at 2.32 Å and 1 As at 2.57 Å [ZnP₃As tetrahedron, angles 102 to 116°]", "Ge": "1 P at 2.27 Å and 3 As at 2.50 Å [GePAs₃ tetrahedron, angles 103 to 115°]", "As": "3 Ge at 2.50 Å and 1 Zn at 2.57 Å", "P": "1 Ge at 2.27 Å and 3 Zn at 2.32 Å"}, "shortest_distances_of_other_pairs_Å": {"Zn–Ge": 3.58, "Zn–Zn": 3.93, "Ge–Ge": 3.93}, "lowest_mixture_of_other_formulas": [{"formula": "ZnGeAs2", "space_group": "I-42d", "share_of_atoms": 0.5, "formation_energy_eV_per_atom": -0.229, "structure_is_from": "the Materials Project"}, {"formula": "ZnGeP2", "space_group": "I-42d", "share_of_atoms": 0.5, "formation_energy_eV_per_atom": -0.29, "structure_is_from": "the Materials Project"}], "energy_above_that_mixture_meV_per_atom": 48}, "notes_on_the_results": {"notes": ["The states at the Fermi level are averaged over about 0.1 eV. Its bands overlap so little that this average may be what gives it most of them, so they and the Sommerfeld coefficient are only rough.", "Through its 1 As and 3 P, Zn shares corners with 6 Zn (Zn–P–Zn 116°) and 6 Ge. Through its 3 As and 1 P, Ge shares corners with 6 Zn and 6 Ge (Ge–As–Ge 103°).", "Another structure of this formula, one from the Materials Project in space group I2_12_12_1, lies 41 meV per atom below the crystal. That structure has a formation energy of −0.252 eV per atom and 21.2 Å³ per atom, and is listed with 8 atoms in its primitive cell. On its own mesh of k-points, that structure's gap is 1.2 eV in r²SCAN.", "No moments survive from a start with parallel spins.", "It has no gap, as the valence and conduction bands overlap, by at least 0.07 eV.", "Its bands, in r²SCAN, touch or overlap only slightly, and that functional can close a real gap."]}, "run_times": {"relaxation_and_ground_state": ["The learned potential PET-MAD, first guess at the structure, which DFT may not use (4 atoms): 13 s on 4 vCPUs (AMD EPYC).", "r²SCAN single point, 3 runs (4 atoms): from 7 s (108 k-points, spin-polarised) to 9 s (392 k-points, spin-polarised, light settings) on 4 vCPUs (AMD EPYC), summing to 23 s.", "r²SCAN relaxation (4 atoms, 500 k-points, 7 steps): 16 s on 4 vCPUs (AMD EPYC).", "r²SCAN relaxation (4 atoms, 2,916 k-points, 5 steps): 27 s on 16 vCPUs (AMD EPYC).", "r²SCAN single point with band energies, 3 runs (4 atoms, 500 k-points): from 9 s (bands at 15 k-points) to 12 s (bands at 266 k-points) on 4 vCPUs (AMD EPYC), summing to 32 s.", "r²SCAN single point with band energies (4 atoms, 500 k-points, bands at 836 k-points): 12 s on 16 vCPUs (AMD EPYC).", "Together these used 16 vCPU-minutes."]}}